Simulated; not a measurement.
{"material": "Nb₃Ge on α-Ga₂O₃(11-20)", "family": "contacts to zinc oxide and gallium oxide", "design": {"semiconductor": "alpha-Ga2O3", "face": "(11-20)", "contact": "Nb3Ge"}, "name": "Nb₃Ge on α-Ga₂O₃(11-20)", "semiconductor": "alpha-Ga2O3", "semiconductor_face": "(11-20)", "contact": "Nb3Ge", "contact_structure": "A15", "contact_space_group": "Pm-3n", "spin": "none, so any magnetic order is left out", "terminating_element": null, "segregated_element": null, "method": "Periodic cells of alternating semiconductor and contact, each with two interfaces and its own orientation of the contact, which takes the strain. The learned potential PET-MAD chose each cell's endings and arrangement. Our DFT code then relaxed all but the semiconductor's middle in r²SCAN (PAW, 480 eV). A barrier joins r²SCAN's Fermi level to the bulk's HSE06 band edges through the electrostatic potential in that middle, with spin–orbit coupling in the valence edge. It and the interface energy are means of the cell's two interfaces. The interface energy is against the bulk semiconductor and the strained contact, whose strain energy is the learned potential's, at the chemical potentials given, which are in the middle of any range that is left free, and against the pure element for any added atoms. That with no reservoir has each cell at the potentials that favour it least, of those that the two crystals allow. A relaxation has settled once its forces are under 0.12 eV/Å and the next step promises under 0.03 eV, or once they are under 0.35 eV/Å and two steps have gained under 0.03 eV.", "check_against_measurements": {"summary": "This method failed its comparison with measurements on such contacts. Against published electron barriers of 28 contacts on ZnO and β-Ga₂O₃, it was 0.57 eV off (root mean square), and 0.28 eV too low on average. The difference between two contacts was 0.75 eV off, which is worse than the 0.25 eV of predicting none, as it makes barriers vary with the metal far more than measured ones do. Compounds and interface energies are unchecked. That comparison came before the search was made to favour stoichiometric faces, and a rerun of most of its cases was still worse than predicting none. The calculated gaps of ZnO and β-Ga₂O₃ are only 2.50 and 4.19 eV, against a measured 3.35 (as quoted in Allen's thesis, University of Canterbury, 2008) and 4.88 (as quoted by Mock et al., Physical Review B 96, 245205, 2017), so hole barriers are probably too low. So these values are this method's, and aren't known to be a real contact's.", "properties": {}}, "notes": ["every interface is clean and at 0 K; the search lets the outer 3 to 4 Å of each crystal mix, which for a reactive metal can take up most or all of the contact, as that may be only 11 Å thick", "the search is short and can miss the lowest arrangement, and the barriers have no image lowering or band bending", "the k-mesh is shifted to leave out the zone's centre, so states at a band's very edge aren't sampled; a negative barrier means that the Fermi level lies in the band, and its size is rough", "VASP supplied the band edges' small steps from the k-mesh to the true extrema, and the spin–orbit shift", "in choosing the cells, any more or less O than a stoichiometric face has was priced at whichever end of the semiconductor's range of chemical potentials favours it least"], "caution": "Some of these results are doubtful; see the notes after them.", "electron_barrier_eV": 0.44, "hole_barrier_eV": 4.18, "hse06_band_gap_eV": 4.62, "interface_energy_J_per_m2": -2.08, "interface_energy_with_no_reservoir_J_per_m2": 0.15, "values_are": "means over the cells", "cells_without_a_result": 0, "barrier_standard_error_eV": 0.27, "barrier_standard_error_is": "from the 0.27 eV by which such a contact's cells usually scatter", "chemical_potentials_against_the_elements_eV": {"Ga": -2.59, "O": -1.72, "Nb": -0.22, "Ge": -0.67}, "cells": [{"contact_face": "(110)", "contact_strains_percent": [6.6, -3.1], "area_angstrom2": 38.7, "formula": "Ga32Ge8Nb26O54", "electron_barrier_eV": 0.44, "hole_barrier_eV": 4.18, "interface_energy_J_per_m2": -2.08, "k_mesh": [6, 4, 1], "largest_force_eV_per_angstrom": 0.04, "relaxation_settled": true, "thickest_mixed_layer_angstrom": 0.0, "contact_atoms": 34, "contact_atoms_over_3.6_angstrom_from_the_semiconductors": 20, "structure_from_the_learned_potential": {"lattice_angstrom": [[5.325, 0.0, 0.0], [0.659, 7.264, 0.0], [-0.841, 2.823, 36.586]], "species": ["Nb", "Nb", "Ge", "Ge", "Nb", "Nb", "Nb", "Nb", "O", "O", "O", "O", "O", "O", "Ga", "Ga", "Ga", "Ga", "O", "O", "O", "O", "O", "O", "Ga", "Ga", "Ga", "Ga", "O", "O", "O", "O", "O", "O", "Ga", "Ga", "Ga", "Ga", "O", "O", "O", "O", "O", "O", "Ga", "Ga", "Ga", "Ga", "O", "O", "O", "O", "O", "O", "Ga", "Ga", "Ga", "Ga", "O", "O", "O", "O", "O", "O", "Ga", "Ga", "Ga", "Ga", "O", "O", "O", "O", "O", "O", "Ga", "Ga", "Ga", "Ga", "O", "O", "O", "O", "O", "O", "Ga", "Ga", "Ga", "Ga", "O", "O", "O", "O", "O", "O", "Nb", "Nb", "Nb", "Nb", "Ge", "Ge", "Nb", "Nb", "Nb", "Nb", "Nb", "Nb", "Ge", "Ge", "Nb", "Nb", "Nb", "Nb", "Nb", "Nb", "Ge", "Ge", "Nb", "Nb", "Nb", "Nb"], "cartesian_positions_angstrom": [[2.494, 6.671, -13.774], [4.627, 1.409, -13.722], [5.135, 5.874, -13.054], [2.019, 2.166, -13.031], [5.151, 3.341, -11.743], [2.273, 4.768, -11.706], [0.433, 0.354, -11.373], [3.114, 0.405, -11.268], [3.833, 4.187, -10.508], [2.461, 6.382, -10.353], [0.244, 1.976, -10.229], [2.884, 1.672, -9.713], [5.205, 6.804, -9.709], [1.112, 4.328, -9.623], [4.615, 4.625, -8.818], [1.482, 2.591, -8.816], [1.669, 6.169, -8.653], [4.358, 1.154, -8.619], [0.899, 0.713, -7.984], [4.792, 2.93, -7.938], [3.215, 5.441, -7.814], [0.5, 5.442, -7.286], [2.142, 2.935, -7.055], [3.543, 0.703, -6.973], [4.35, 6.203, -6.243], [1.646, 1.059, -6.24], [1.968, 4.666, -6.224], [4.033, 2.599, -6.199], [3.869, 4.363, -5.496], [2.434, 6.533, -5.521], [5.506, 1.82, -5.269], [2.83, 1.828, -4.745], [1.196, 4.338, -4.523], [5.115, 6.552, -4.522], [1.357, 2.582, -3.738], [4.298, 1.05, -3.738], [4.627, 4.682, -3.738], [1.687, 6.214, -3.738], [0.873, 0.713, -2.982], [4.781, 2.919, -2.982], [3.157, 5.448, -2.76], [5.819, 5.448, -2.225], [3.536, 0.713, -2.003], [2.119, 2.919, -2.003], [4.349, 6.214, -1.246], [1.965, 4.682, -1.246], [1.635, 1.05, -1.246], [4.019, 2.582, -1.246], [3.865, 4.345, -0.489], [2.449, 6.551, -0.489], [5.49, 1.816, -0.267], [2.827, 1.816, 0.267], [1.203, 4.345, 0.489], [5.111, 6.551, 0.489], [1.357, 2.582, 1.246], [4.298, 1.05, 1.246], [4.627, 4.682, 1.246], [1.687, 6.214, 1.246], [0.873, 0.713, 2.003], [4.781, 2.919, 2.003], [3.157, 5.448, 2.225], [0.494, 5.448, 2.76], [3.536, 0.713, 2.982], [2.119, 2.919, 2.982], [4.349, 6.214, 3.738], [1.965, 4.682, 3.738], [1.635, 1.05, 3.738], [4.019, 2.582, 3.738], [3.862, 4.344, 4.522], [2.455, 6.557, 4.523], [5.487, 1.803, 4.745], [2.81, 1.811, 5.268], [1.217, 4.362, 5.52], [5.108, 6.533, 5.496], [4.284, 1.034, 6.199], [1.683, 6.229, 6.225], [1.346, 2.572, 6.239], [4.626, 4.692, 6.242], [4.774, 2.928, 6.973], [0.852, 0.696, 7.055], [3.154, 5.454, 7.286], [5.766, 5.455, 7.812], [3.525, 0.701, 7.935], [2.095, 2.921, 7.981], [3.958, 2.476, 8.62], [1.986, 4.726, 8.653], [1.508, 1.038, 8.815], [4.364, 6.269, 8.816], [2.544, 6.569, 9.628], [3.773, 4.094, 9.708], [5.432, 1.961, 9.711], [2.746, 1.661, 10.221], [1.19, 4.51, 10.351], [5.151, 6.718, 10.502], [5.202, 3.223, 11.27], [2.562, 3.275, 11.38], [1.378, 6.116, 11.706], [3.167, 0.287, 11.736], [0.971, 1.454, 13.028], [3.844, 5.021, 13.053], [3.688, 2.212, 13.72], [1.154, 4.214, 13.774], [5.38, 6.847, 14.524], [2.719, 6.866, 14.688], [3.822, 4.095, 15.634], [1.007, 2.349, 15.636], [3.57, 1.385, 16.495], [1.241, 5.065, 16.502], [0.83, 0.495, 17.374], [3.975, 5.951, 17.373], [5.067, 3.222, 18.257], [2.406, 3.218, 18.33], [3.498, 0.49, 19.216], [1.317, 5.948, 19.215], [3.9, 5.057, 20.09], [0.907, 1.38, 20.087], [1.14, 4.094, 20.952], [3.649, 2.349, 20.953], [5.416, 6.843, 21.9], [2.755, 6.86, 22.065]]}, "structure_relaxed_in_r2scan": {"lattice_angstrom": [[5.325, 0.0, 0.0], [0.659, 7.264, 0.0], [-0.887, 2.89, 36.527]], "species": ["Nb", "Nb", "Ge", "Ge", "Nb", "Nb", "Nb", "Nb", "O", "O", "O", "O", "O", "O", "Ga", "Ga", "Ga", "Ga", "O", "O", "O", "O", "O", "O", "Ga", "Ga", "Ga", "Ga", "O", "O", "O", "O", "O", "O", "Ga", "Ga", "Ga", "Ga", "O", "O", "O", "O", "O", "O", "Ga", "Ga", "Ga", "Ga", "O", "O", "O", "O", "O", "O", "Ga", "Ga", "Ga", "Ga", "O", "O", "O", "O", "O", "O", "Ga", "Ga", "Ga", "Ga", "O", "O", "O", "O", "O", "O", "Ga", "Ga", "Ga", "Ga", "O", "O", "O", "O", "O", "O", "Ga", "Ga", "Ga", "Ga", "O", "O", "O", "O", "O", "O", "Nb", "Nb", "Nb", "Nb", "Ge", "Ge", "Nb", "Nb", "Nb", "Nb", "Nb", "Nb", "Ge", "Ge", "Nb", "Nb", "Nb", "Nb", "Nb", "Nb", "Ge", "Ge", "Nb", "Nb", "Nb", "Nb"], "cartesian_positions_angstrom": [[2.511, 6.65, -13.775], [4.644, 1.362, -13.707], [5.157, 5.86, -13.013], [2.008, 2.132, -12.989], [5.116, 3.345, -11.708], [2.314, 4.751, -11.685], [0.458, 0.358, -11.357], [3.129, 0.378, -11.254], [3.792, 4.127, -10.423], [2.463, 6.355, -10.352], [0.205, 1.944, -10.172], [2.86, 1.624, -9.662], [5.202, 6.759, -9.625], [1.095, 4.303, -9.63], [4.605, 4.636, -8.8], [1.476, 2.579, -8.813], [1.639, 6.164, -8.665], [4.358, 1.152, -8.61], [0.888, 0.696, -7.943], [4.782, 2.935, -7.907], [3.183, 5.438, -7.776], [0.489, 5.433, -7.25], [2.13, 2.925, -7.021], [3.546, 0.71, -6.932], [4.344, 6.202, -6.24], [1.644, 1.057, -6.238], [1.962, 4.668, -6.233], [4.03, 2.599, -6.197], [3.861, 4.359, -5.468], [2.436, 6.537, -5.488], [5.505, 1.822, -5.238], [2.831, 1.832, -4.712], [1.199, 4.344, -4.501], [5.11, 6.548, -4.497], [1.357, 2.582, -3.738], [4.298, 1.05, -3.738], [4.627, 4.682, -3.738], [1.687, 6.214, -3.738], [0.873, 0.713, -2.982], [4.781, 2.919, -2.982], [3.157, 5.448, -2.76], [5.819, 5.448, -2.225], [3.536, 0.713, -2.003], [2.119, 2.919, -2.003], [4.349, 6.214, -1.246], [1.965, 4.682, -1.246], [1.635, 1.05, -1.246], [4.019, 2.582, -1.246], [3.865, 4.345, -0.489], [2.449, 6.551, -0.489], [5.49, 1.816, -0.267], [2.827, 1.816, 0.267], [1.203, 4.345, 0.489], [5.111, 6.551, 0.489], [1.357, 2.582, 1.246], [4.298, 1.05, 1.246], [4.627, 4.682, 1.246], [1.687, 6.214, 1.246], [0.873, 0.713, 2.003], [4.781, 2.919, 2.003], [3.157, 5.448, 2.225], [0.494, 5.448, 2.76], [3.536, 0.713, 2.982], [2.119, 2.919, 2.982], [4.349, 6.214, 3.738], [1.965, 4.682, 3.738], [1.635, 1.05, 3.738], [4.019, 2.582, 3.738], [3.868, 4.347, 4.497], [2.454, 6.551, 4.501], [5.486, 1.801, 4.712], [2.813, 1.81, 5.238], [1.216, 4.356, 5.488], [5.115, 6.534, 5.469], [4.288, 1.031, 6.195], [1.691, 6.224, 6.232], [1.35, 2.573, 6.241], [4.634, 4.691, 6.24], [4.774, 2.918, 6.932], [0.864, 0.703, 7.021], [3.165, 5.46, 7.25], [5.795, 5.457, 7.776], [3.536, 0.694, 7.906], [2.106, 2.933, 7.947], [3.961, 2.475, 8.61], [2.015, 4.73, 8.667], [1.519, 1.047, 8.813], [4.374, 6.258, 8.799], [2.558, 6.583, 9.626], [3.775, 4.127, 9.628], [5.459, 2.0, 9.663], [2.788, 1.679, 10.173], [1.191, 4.533, 10.354], [5.186, 6.762, 10.424], [5.192, 3.245, 11.255], [2.538, 3.265, 11.358], [1.337, 6.136, 11.687], [3.202, 0.277, 11.711], [0.988, 1.49, 12.992], [3.825, 5.025, 13.016], [3.678, 2.256, 13.708], [1.146, 4.233, 13.779], [5.372, 6.888, 14.52], [2.72, 6.892, 14.658], [3.817, 4.125, 15.596], [0.974, 2.389, 15.594], [3.567, 1.418, 16.472], [1.223, 5.097, 16.477], [0.84, 0.529, 17.365], [3.941, 5.988, 17.352], [5.049, 3.253, 18.217], [2.389, 3.253, 18.314], [3.498, 0.518, 19.179], [1.275, 5.977, 19.166], [3.872, 5.089, 20.059], [0.892, 1.409, 20.054], [1.139, 4.118, 20.937], [3.621, 2.382, 20.933], [5.376, 6.881, 21.872], [2.725, 6.883, 22.011]]}}], "notes_on_the_results": {"notes": ["in cell 1 the two interfaces together hold much more O than the semiconductor's formula gives, as the search could add and remove atoms; a real contact with less O to draw on could have another barrier", "a negative interface energy may mean that the two crystals gain by reacting, or may come from where a free chemical potential was put in its range. The barrier is that of the arrangements found, and another search could give a different one", "the search could add or remove atoms at the chemical potentials given, as if from a reservoir, and the interface energy includes what that gained; had the two crystals been their only source, with pure elements left over, the same cells would give 0.15 J/m², or less if those elements reacted in turn"]}, "run_times": ["structure search with the learned potential PET-MAD (120 atoms): 1,114 s on 16 vCPUs (AMD EPYC).", "r²SCAN relaxation in our DFT code (120 atoms): 317 s on 16 vCPUs (Intel Xeon).", "r²SCAN single point in our DFT code (120 atoms): 628 s on 16 vCPUs (Intel Xeon)."]}